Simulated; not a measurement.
{"formula": "CaPd5As2", "space_group": "Immm", "property": "relaxed structure and formation energy", "method": {"name": "r²SCAN", "program": "dft", "known_error": "On compounds other than oxides and halides in our tests, it missed measured formation enthalpies by 0.06 eV per atom and volumes by 1.6% on average. Its competing phases and elements may have used any of our builds. Put on one zero, their energies agreed within 0.13 meV per atom in nine of ten, but about one magnetic run in fifty ended in another state."}, "notes": ["A learned potential took the relaxation's first steps, and DFT finished it. No distortion of lower symmetry was looked for, except any that an order of spins or orbitals brings, so the crystal may be unstable against one.", "The hull is built from a list of measured and predicted phases of these elements, in the same method. Most of those were relaxed by a learned potential and then loosely by DFT, which in a few left the potential's cell as it was.", "In our tests the cohesive energies of 22 transition metals missed by 0.4 eV per atom on average, and a compound carries its elements' errors in proportion.", "The states at the Fermi level are averaged over about 0.1 eV.", "A label such as Pd1 counts that element's sites, in the structure's order.", "The formation energy is relative to fcc Ca, fcc Pd (ferromagnetic in r²SCAN, unlike the real metal; the moments lower that metal by about 10 meV per Pd atom) and black As (not its usual form).", "Our list of phases has no other structure of this formula, so none was compared."], "values": {"formation_energy_eV_per_atom": -0.61, "energy_above_hull_meV_per_atom": 33, "cohesive_energy_eV_per_atom": 4.15, "band_gap_eV": 0.0, "states_at_fermi_level_per_eV_per_atom": 0.64, "unenhanced_sommerfeld_coefficient_mJ_per_K2_per_mol_of_atoms": 1.51, "density_g_per_cm3": 8.57, "volume_Å3_per_atom": 17.49, "magnetic_order": "none", "dimensions_of_bonding": 3, "is_polar": false, "nearest_neighbours_Å": {"Pd–As": 2.4, "Ca–As": 3.11}, "neighbours": {"Ca": "4 As at 3.11 Å [CaAs₄ square, angles 81 to 99°]", "Pd1": "2 As at 2.42 Å (180° apart) and 8 Pd at 2.85 Å", "Pd2": "3 As (1 at 2.40 and 2 at 2.65 Å) and 6 Pd at 2.79 to 2.91 Å", "As": "7 Pd (2 at 2.40, 1 at 2.42 and 4 at 2.65 Å) and 2 Ca at 3.11 Å"}, "shortest_distances_of_other_pairs_Å": {"Ca–Pd": 3.33}, "lowest_mixture_of_other_formulas": [{"formula": "CaPd4As2", "space_group": "P4_2/mnm", "share_of_atoms": 0.547, "formation_energy_eV_per_atom": -0.704, "structure_is_from": "Alexandria"}, {"formula": "Ca3Pd20As6", "space_group": "Fm-3m", "share_of_atoms": 0.453, "formation_energy_eV_per_atom": -0.57, "structure_is_from": "Alexandria"}], "energy_above_that_mixture_meV_per_atom": 33}, "structure": {"cell": {"a": 4.053, "b": 7.219, "c": 9.563}, "sites": [["Ca", "2a", 0, 0, 0], ["Pd", "2d", 0.5, 0, 0.5], ["Pd", "8l", 0, 0.1929, 0.3501], ["As", "4j", 0.5, 0, 0.2472]], "relaxed_in": "r²SCAN", "before_relaxation": {"source": "a calculated one from the Alexandria database", "space_group": "Immm", "cell": {"a": 4.052, "b": 7.304, "c": 9.68}, "sites": [["Ca", "2a", 0, 0, 0], ["Pd", "2d", 0.5, 0, 0.5], ["Pd", "8l", 0, 0.1939, 0.3505], ["As", "4j", 0.5, 0, 0.2478]]}}, "notes_on_the_results": {"notes": ["Through its 4 As, Ca shares edges with 2 Ca and 4 Pd, and corners with 20 Pd. Through its 2 As, Pd1 shares corners with 4 Ca and 12 Pd (Pd–As–Pd 68 to 113°). Through its 3 As, Pd2 shares edges with 1 Ca and 3 Pd, and corners with 4 Ca and 12 Pd (Pd–As–Pd 68 to 136°).", "The relaxed crystal is itself among the listed phases, one from Alexandria.", "No lower state came from starting with parallel or opposed spins."]}, "run_times": {"relaxation_and_ground_state": ["The learned potential PET-MAD, first guess at the structure, which DFT may not use (8 atoms): 19 s on 4 vCPUs (AMD EPYC).", "r²SCAN single point, 9 runs (8 atoms): from 9 s (72 k-points, spin-polarised) to 26 s (288 k-points, spin-polarised, light settings) on 4 vCPUs (AMD EPYC), summing to 2.2 min.", "r²SCAN single point, 2 runs (spin-polarised, light settings): 10 s (8 atoms, 288 k-points) and 12 s (16 atoms, 144 k-points) on 16 vCPUs (AMD EPYC).", "r²SCAN relaxation (8 atoms, 288 k-points, 5 steps): 10 s on 16 vCPUs (AMD EPYC).", "r²SCAN single point with band energies (8 atoms, 320 k-points, bands at 244 k-points): 15 s on 16 vCPUs (AMD EPYC).", "Together these used 23 vCPU-minutes."]}}